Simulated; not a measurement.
{"formula": "Ti4CO", "space_group": "I4_1md", "property": "surface energy and work function", "of": {"face": "(1 0 1)", "terminations": ["Ti, with Ti2O at 0.20 Å, Ti at 0.40 Å and C at 1.34 Å beneath it as cut", "O, with Ti at 0.95 Å and Ti2C at 1.18 Å beneath it as cut"]}, "method": {"name": "r²SCAN on a slab", "program": "dft", "known_error": "In our r²SCAN tests, work functions were 0.2 eV too low on average and up to 0.7 (37 faces of 16 crystals), and five elements' mean surface energies within 21% of measurement; compounds' are untested."}, "notes": ["The surface stress is rough: in our test on one face of a metal, it went from 0.8 to 1.9 N/m with the mesh and the thickness.", "The cut breaks 39.7 Ti–Ti (2.86 to 3.09 Å), 12.2 Ti–O (2.06 to 2.10 Å) and 3.1 Ti–C (2.12 Å) bonds per nm², for the two new faces together.", "The slab's two sides differ, so its energy and stress are their means, and any pair of numbers is in the order of the terminations.", "The slab is bare and stoichiometric. A learned potential (PET-OMat) chose its cut and starting positions, from which r²SCAN relaxed it, with its middle held. A reconstruction may have been missed, and no other thickness was tried."], "values": {"mean_surface_energy_J_per_m2": 2.12, "work_function_eV": [4.03, 3.8], "mean_tensile_surface_stress_averaged_over_directions_N_per_m": 1.0, "outer_atoms_move_out_from_slab_middle_A": [{"Ti": -0.12}, {"O": -0.24}]}, "structure": {"cell": {"a": 7.035, "c": 6.112}, "sites": [["Ti", "8b", 0, 0.203, 0], ["Ti", "8b", 0, 0.2043, 0.4949], ["C", "4a", 0, 0, 0.7427], ["O", "4a", 0, 0, 0.2525]], "relaxed_in": "r²SCAN", "starting_structure": "a calculated one from the Open Quantum Materials Database", "slab": {"atoms": 36, "thickness_A": 13.8, "surface_cell": {"a": 5.84, "b": 5.84, "gamma": 105.9}}}, "ground_state": {"method": "r²SCAN", "program": "dft", "energy_above_hull_meV_per_atom": 5, "magnetic_order": "none"}, "notes_on_the_results": {"notes": ["Another cut of this face gives 2.15 J/m², as the mean of its two sides."]}, "run_times": {"this_property": ["The learned potential PET-OMat, first guess at the structure, which DFT may not use (12 atoms): 9 s on 4 vCPUs (AMD EPYC).", "The learned potential PET-OMat, screening and relaxations of candidate slabs, 3 runs (at most 112 atoms): from 72 s (1 face) to 4.5 min (13 faces) on 16 vCPUs (AMD EPYC), summing to 6.9 min.", "r²SCAN relaxation in a fixed cell, 4 runs (36 atoms, cell with vacuum): from 53 s (36 k-points, 6 steps) to 71 s (49 k-points, 7 steps) on 16 vCPUs (AMD EPYC), summing to 4.1 min.", "r²SCAN single point, 7 runs: from 35 s (12 atoms, 1,400 k-points) to 95 s (36 atoms, 100 k-points, cell with vacuum) on 16 vCPUs (AMD EPYC), summing to 6.8 min.", "Together these used 4.7 vCPU-hours.", "These runs were for 4 cuts of its faces together."]}}